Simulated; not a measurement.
{"series": "Knocking F, kicked with any ligands of its own, off bare W(110), along the normal, after a modification (added F)", "what_changes": "the coverage, and with it the site", "about": "These values are gathered from the members' own records, and the series may have further members that aren't given here. A pair of members is compared in the methods that have both. The methods disagree on it if two put it in opposite orders, each by more than any stated margin, and it's otherwise too close to tell if one is within that margin. Signs are counted likewise. A percentage is null where the mean size is within the margin. Agreement between methods doesn't show that they're right.", "quantities": [{"quantity": "the least kick that takes it off, in eV", "methods_and_checks": ["Molecular dynamics in r²SCAN in VASP, on few k-points, with each threshold found to within 3%. Where surfaces are compared, each has one site, chosen for its few bonds to the host, and beside a foreign atom if any is. It needn't be the easiest site. A group's atoms all get the same velocity, and the threshold for a recoil of just one of them could be quite different. A sample was searched again in other functionals. Three thresholds in r²SCAN were checked against electron-beam damage. A threshold's largest part is the energy to free an atom, which was checked by 24 elements' cohesive energies, without zero-point or spin–orbit terms. In r²SCAN those are a mean of 0.36 eV (6%) off, and the differences between elements 0.51 eV (25%), of which 94% have the right sign. The three thresholds meet the marks that were set beforehand, but those differences miss theirs, of 20%, so a comparison between elemental solids is rough."], "members": [{"member": "1 in the cell, or 1.2 per nm²: F from atom 60, with 2 bonds to W", "note": "Its own record lists doubts.", "r²SCAN": 5.16}, {"member": "3 in the cell, or 3.5 per nm²: F from atom 60, with 2 bonds to W", "r²SCAN": 5.32}, {"member": "4 in the cell, or 4.7 per nm²: F from atom 61, with 2 bonds to W", "note": "Its own record lists doubts.", "r²SCAN": 5.53}, {"member": "6 in the cell, or 7.1 per nm²: F from atom 63, with 2 bonds to W", "r²SCAN": 5.34}, {"member": "9 in the cell, or 10.6 per nm²: F from atom 60, with 2 bonds to W", "r²SCAN": 5.36}, {"member": "12 in the cell, or 14.2 per nm²: F from atom 60, with 2 bonds to W", "r²SCAN": 5.42}, {"member": "18 in the cell, or 21.2 per nm²: F from atom 64, with 1 bond to W", "r²SCAN": 6.58}, {"member": "24 in the cell, or 28.3 per nm²: F from atom 80, with 1 bond to W", "r²SCAN": 6.6}]}, {"quantity": "the frozen removal energy, in eV", "methods_and_checks": ["In VASP, on few k-points. The energy to take the kicked atoms far away with every atom frozen, theirs and the slab's, as single points on the r²SCAN structure. The slab and the free atoms are each neutral, and each the lowest that a few starting spins led to. The other methods start from r²SCAN's electronic states, and only rVV10 has long-range dispersion. Nothing relaxes, so it's more than a desorption energy. It can't be measured."], "members": [{"member": "1 in the cell, or 1.2 per nm²: F from atom 60, with 2 bonds to W", "note": "Its own record lists doubts.", "r²SCAN": 5.11, "r²SCAN+rVV10": 5.18, "PBEsol": 5.45, "RPBE": 4.71}, {"member": "3 in the cell, or 3.5 per nm²: F from atom 60, with 2 bonds to W", "r²SCAN": 5.26, "r²SCAN+rVV10": 5.34, "PBEsol": 5.58, "RPBE": 4.81}, {"member": "4 in the cell, or 4.7 per nm²: F from atom 61, with 2 bonds to W", "note": "Its own record lists doubts.", "r²SCAN": 5.42, "r²SCAN+rVV10": 5.51, "PBEsol": 5.72, "RPBE": 4.95}, {"member": "6 in the cell, or 7.1 per nm²: F from atom 63, with 2 bonds to W", "r²SCAN": 5.27, "r²SCAN+rVV10": 5.36, "PBEsol": 5.63, "RPBE": 4.88}, {"member": "9 in the cell, or 10.6 per nm²: F from atom 60, with 2 bonds to W", "r²SCAN": 5.3, "r²SCAN+rVV10": 5.4, "PBEsol": 5.58, "RPBE": 4.79}, {"member": "12 in the cell, or 14.2 per nm²: F from atom 60, with 2 bonds to W", "r²SCAN": 5.31, "r²SCAN+rVV10": 5.41, "PBEsol": 5.59, "RPBE": 4.79}, {"member": "18 in the cell, or 21.2 per nm²: F from atom 64, with 1 bond to W", "r²SCAN": 6.38, "r²SCAN+rVV10": 6.46, "PBEsol": 6.87, "RPBE": 6.17}, {"member": "24 in the cell, or 28.3 per nm²: F from atom 80, with 1 bond to W", "r²SCAN": 6.42, "r²SCAN+rVV10": 6.48, "PBEsol": 6.89, "RPBE": 6.19}], "agreement": {"margin": 0.1, "all methods": {"on_each_member's_sign": {"agree": 8, "disagree": 0}, "on_each_pair's_order": {"agree": 16, "disagree": 0, "too_close_to_tell": 12}}, "r²SCAN+rVV10 against r²SCAN": {"on_each_member's_sign": {"agree": 8, "disagree": 0}, "on_each_pair's_order": {"agree": 20, "disagree": 0, "too_close_to_tell": 8}, "mean_difference": 0.0838, "mean_absolute_difference_as_percent_of_the_mean_size": 1.5, "mean_absolute_difference_in_changes_between_members_as_percent_of_their_mean_size": 3.1}, "PBEsol against r²SCAN": {"on_each_member's_sign": {"agree": 8, "disagree": 0}, "on_each_pair's_order": {"agree": 20, "disagree": 0, "too_close_to_tell": 8}, "mean_difference": 0.355, "mean_absolute_difference_as_percent_of_the_mean_size": 6.4, "mean_absolute_difference_in_changes_between_members_as_percent_of_their_mean_size": 17.2}, "RPBE against r²SCAN": {"on_each_member's_sign": {"agree": 8, "disagree": 0}, "on_each_pair's_order": {"agree": 17, "disagree": 0, "too_close_to_tell": 11}, "mean_difference": -0.397, "mean_absolute_difference_as_percent_of_the_mean_size": 7.2, "mean_absolute_difference_in_changes_between_members_as_percent_of_their_mean_size": 25.3}}}]}